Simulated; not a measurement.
{"formula": "Ac3SnN", "space_group": "Pm-3m", "property": "orbital make-up of the electronic states", "method": {"name": "r²SCAN+rVV10, with Löwdin's projections of the states", "program": "our DFT code", "known_error": "In our tests on 61 crystals, our DFT code and VASP agreed within 0.05 eV on a centre and 1 point on a share nine times in ten, but another choice of orbitals often changes a share by 10 to 60% of itself, and typically moves a centre by 0.1 eV, or by 0.3 for an early metal's d and 0.7 for a metal's p."}, "notes": ["Our DFT code projects the states on free atoms' orbitals, made orthogonal by Löwdin's method, and our own script averages over energy, so counts and shares are approximate.", "A shell's centre is the mean energy of the middle 80% of its filled states, over all its element's atoms, and its marks are the means around their 10% and 90% points. Its count includes its share of the bonds, so a formally empty shell has one too.", "What a shell has below the lowest energy that is counted, as in the 2s bands of N, O and F, is left out, so its count can be short.", "Energies are from the Fermi level, and states are counted down to −12 eV, or −17 for Sn 5s. A shell may have gaps between its marks, so its centre is a mean and needn't be a level. Weight in a distant band can pull a mark far out, and the centre too.", "Densities of states are of both spins, and are converged to about 5%, except beside narrow peaks and in dips. Those at the Fermi level are averaged over about 0.1 eV, so beside a steep edge they take in its tail.", "The rest of the states lies in shells that aren't named, such as most elements' outer s, or in no orbital, as between the atoms. Most metals' empty p shells aren't projected on, so their neighbours' counts and shares take in part of that weight.", "The d shell of Ac is wide enough to take in part of the neighbours' states, so its weight in the filled states and at the Fermi level can be too high.", "The f shell of Ac is empty in the free atom, so its count is mixed in from other states, and its weight in the filled states and at the Fermi level depends much on the projection.", "These states are calculated without spin–orbit coupling, which would split Sn 5p."], "structure": {"cell": {"a": 5.302}, "sites": [["Ac", "3c", 0, 0.5, 0.5], ["Sn", "1a", 0, 0, 0], ["N", "1b", 0.5, 0.5, 0.5]], "relaxed_in": "r²SCAN+rVV10", "starting_structure": "a calculated one from the Alexandria database"}, "values": {"filled_shells": {"Ac 6d": {"electrons_per_atom": 1.8, "centre_eV": -2.13, "lower_mark_eV": -5.2, "upper_mark_eV": -0.3}, "Ac 5f": {"electrons_per_atom": 0.3, "centre_eV": -2.45, "lower_mark_eV": -5.7, "upper_mark_eV": -0.4}, "Sn 5s": {"electrons_per_atom": 1.3, "centre_eV": -7.36, "lower_mark_eV": -7.7, "upper_mark_eV": -6.8}, "Sn 5p": {"electrons_per_atom": 2.7, "centre_eV": -2.14, "lower_mark_eV": -3.1, "upper_mark_eV": -1.4}, "N 2p": {"electrons_per_atom": 3.8, "centre_eV": -3.16, "lower_mark_eV": -4.3, "upper_mark_eV": -2.1}}, "states_at_the_fermi_level_per_eV_per_atom": 0.57, "mean_states_per_eV_per_atom_in_ranges_from_the_fermi_level": {"−1.5 to 0 eV": 0.31, "−0.3 to 0 eV": 0.53, "0 to 0.3 eV": 0.7, "0 to 1.5 eV": 0.96}, "shares_at_the_fermi_level_percent": {"Ac 6d": 75, "Ac 5f": 12, "Sn 5p": 6, "N 2p": 2, "Sn 5s": 1, "the rest": 5}, "states_at_the_fermi_level_per_eV_per_atom_of_its_element": {"Ac 6d": 0.71, "Ac 5f": 0.11, "Sn 5s": 0.017, "Sn 5p": 0.18, "N 2p": 0.056}}, "ground_state": {"method": "r²SCAN+rVV10", "program": "our DFT code", "energy_above_hull_meV_per_atom": 0, "magnetic_order": "none"}, "notes_on_the_results": {"notes": ["Within 1.5 eV of the Fermi level the density of states, per eV and atom and averaged over about 0.1 eV, is highest (1.48) at +1.20 eV. It stays above half of that from +0.18 to +1.38 eV. Within 1.5 eV of the Fermi level it is lowest (0.10) at −1.15 eV."]}, "run_times": {"this_property": ["Our DFT code, r²SCAN+rVV10 single point with density of states (5 atoms, 7×7×7 k-mesh, 13×13×13 k-mesh for the density of states): 37 s on 4 vCPUs (Intel Xeon)."]}}